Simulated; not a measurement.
{"series": "Co adatoms on Co(0001), with a quarter monolayer of an adsorbate", "what_changes": "the adsorbate", "about": "These values are gathered from the members' own records, and the series may have further members that aren't given here. A pair of members is compared in the methods that have both. The methods disagree on it if two put it in opposite orders, each by more than any stated margin, and it's otherwise too close to tell if one is within that margin. Signs are counted likewise. A percentage is null where the mean size is within the margin. Agreement between methods doesn't show that they're right.", "quantities": [{"quantity": "barrier for hopping, in the easiest direction, in eV", "methods_and_checks": [{"for": ["none"], "about": "Plane-wave PAW in the DFT code. Sites and paths were searched on a learned potential that was corrected to each member's first method, and were converged in every semilocal one, while any hybrid's values are single points. A barrier for hopping is the highest saddle on the lowest route that was found from the adatom's lowest site to a copy of it, less that site's energy. On flat faces, mostly of metals, r²SCAN+rVV10's barriers have a median error of 26% against 87 measurements, which misses our mark of 20%."}, {"for": ["C", "N", "O", "S", "I"], "about": "Plane-wave PAW in the DFT code. Sites and paths were searched on a learned potential that was corrected to each member's first method, and were converged in every semilocal one, while any hybrid's values are single points. A barrier for hopping is the highest saddle on the lowest route that was found from the adatom's lowest site to a copy of it, less that site's energy. On flat faces, mostly of metals, r²SCAN+rVV10's barriers have a median error of 26% against 87 measurements, which misses our mark of 20%. No strained, capped, alloyed or partly covered metal was among them."}], "members": [{"member": "none", "RPBE": 0.129, "r²SCAN+rVV10": 0.067}, {"member": "C", "RPBE": 0.868, "r²SCAN+rVV10": 0.914}, {"member": "N", "RPBE": 0.664, "r²SCAN+rVV10": 0.985}, {"member": "O", "note": "Its own record lists a doubt.", "RPBE": 0.423, "r²SCAN+rVV10": 0.688}, {"member": "S", "RPBE": 0.569, "r²SCAN+rVV10": 0.46}, {"member": "I", "RPBE": 0.33, "r²SCAN+rVV10": 0.24}], "agreement": {"margin": 0.02, "r²SCAN+rVV10 against RPBE": {"on_each_member's_sign": {"agree": 6, "disagree": 0}, "on_each_pair's_order": {"agree": 13, "disagree": 2}, "mean_difference": 0.0618, "mean_absolute_difference_as_percent_of_the_mean_size": 29.9, "mean_absolute_difference_in_changes_between_members_as_percent_of_their_mean_size": 68.6}}}, {"quantity": "adsorption energy, in eV", "methods_and_checks": ["Plane-wave PAW in the DFT code. Sites and paths were searched on a learned potential that was corrected to each member's first method, and were converged in every semilocal one, while any hybrid's values are single points. An adsorption energy is from the clean slab and the free atom, and is negative where the atom binds. Against 26 measured adsorption energies of metal atoms, nearly all on metals, r²SCAN+rVV10's median error is 26% (0.53 eV; always guessing the measured median gives 15%), and it binds too strongly in 21. That misses our mark of 10%."], "members": [{"member": "none", "RPBE": -3.358, "r²SCAN+rVV10": -3.978}, {"member": "C", "RPBE": -4.135, "r²SCAN+rVV10": -4.845}, {"member": "N", "RPBE": -3.63, "r²SCAN+rVV10": -4.609}, {"member": "O", "note": "Its own record lists a doubt.", "RPBE": -3.23, "r²SCAN+rVV10": -4.119}, {"member": "S", "RPBE": -3.756, "r²SCAN+rVV10": -4.557}, {"member": "Cl", "note": "Its own record lists a doubt, and the adatom is only metastable on the surface. A rearranged structure has an adsorption energy of -3.58 eV in RPBE.", "RPBE": -3.406, "r²SCAN+rVV10": -3.83}, {"member": "I", "RPBE": -3.304, "r²SCAN+rVV10": -3.954}], "agreement": {"margin": 0.02, "r²SCAN+rVV10 against RPBE": {"on_each_member's_sign": {"agree": 7, "disagree": 0}, "on_each_pair's_order": {"agree": 15, "disagree": 6}, "mean_difference": -0.725, "mean_absolute_difference_as_percent_of_the_mean_size": 20.4, "mean_absolute_difference_in_changes_between_members_as_percent_of_their_mean_size": 60.5}}}]}